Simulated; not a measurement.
{"conductor": "IrAl (CsCl type)", "fault": "a fault with a vector of about [0.67 -0.67 0.5], which began as the antiphase boundary on (1 1 0), with the vector 1/2[1 -1 1]", "series": ["Planar faults in IrAl (CsCl type)", "The antiphase boundary on (1 1 0), with the vector 1/2[1 -1 1], in CsCl type conductors"], "method_of_the_energies": "Plane-wave PAW DFT in our DFT code, at 0 K, without vibrations or spin–orbit coupling. The periodic cell has 36 atoms, and two faults about 19 Å apart, which an inversion makes alike. r²SCAN relaxed its atoms (to 0.015 eV/Å, on a coarser mesh, and without the program's test for saddles) and its third vector. The energies are single points on a mesh of 948 k-points in the whole zone, in 2 layers along the normal, with a Gaussian smearing of 0.15 eV extrapolated to none, and with the search for lower electronic states on. Those in PBEsol and RPBE are on r²SCAN's structures, scaled evenly to each method's own bulk volume. The plane waves fade out smoothly around 570 eV in r²SCAN, 450 eV in PBEsol and 450 eV in RPBE. The fault's energy is the excess over the perfect crystal, on the same k-points in the plane, so that much of their error cancels.", "method_of_the_resistance": "Landauer transmission at zero bias between two semi-infinite perfect crystals, from plane-wave PAW DFT in our DFT code, in r²SCAN, PBEsol, LAK (the meta-GGA of Lebeda, Aschebrock and Kümmel) and PBEsol+SOC (with spin–orbit coupling), all on one structure. The junction's potential comes from a slab of 48 atoms, with about 15 Å or more of each crystal, k-points that span 38 Å or more, a Gaussian smearing of 0.1 eV and no search for lower electronic states. The program then solved that slab again with Fermi–Dirac occupations at 300 K, on k-points that it chose for an error of 2% in the resistance (468 inequivalent ones in r²SCAN, where the table of runs counts the first run's). Each crystal's potential comes from a bulk run of its own. The plane waves fade out smoothly around 570 eV in r²SCAN, 330 eV in PBEsol, 570 eV in LAK and 330 eV in PBEsol+SOC. The conductance per area, G, is averaged over the electrons' energies at 300 K, with the atoms at rest, and is summed over 1,592 inequivalent k-points in r²SCAN, which the program refined. With G₁ and G₂ the perfect crystals' ballistic conductances, the specific resistance is 1/G − (1/G₁ + 1/G₂)/2, a formula that takes the arriving electrons' directions to be randomised. 1 fΩ m² is 10⁻¹⁵ Ω m². The junction is one fault of the periodic cell, cut midway to the next on each side, and not relaxed again.", "structure_found_by": "The crystal above a plane was moved by the vector. r²SCAN relaxed that from a shaken start, in its smallest repeat. So it's the sharp fault, with no search for a wider or rebuilt one.", "tests": "For four faults in Cu, Ru and NiAl, a cell about 1.5 times as long, on finer meshes, changed the energy by under 1% and the resistance by under 3%. On 15 ordered grain boundaries in 11 conductors, 25 Å of each crystal in the slab changed the resistance by at most 0.5%. As a second code, SIESTA with TBtrans repeated 21 of our smaller general boundaries and faults in PBEsol, on the same structures and by the same formula. Of those, 9 had guests, and all were drawn at random. Our DFT code's whole resistance differed from SIESTA's by a median 0.9%, and by at most 19%.", "lab_check": "We found no usable measurement of the resistance of a boundary or fault in such a compound. On elemental metals' clean boundaries this method missed its lab check, as in earlier studies, since real polycrystals resisted up to several times as much. These energies haven't been compared with measurements.", "geometry": {"r²SCAN_lattice_constants_A": [2.994, 2.994, 2.994], "further_slide_as_it_relaxed_A": 0.7}, "doubts": ["Some of these results are doubtful; see the notes after them."], "energy_J_m2": {"r²SCAN": 0.579, "PBEsol": 0.527, "RPBE": 0.44}, "resistance": {"r²SCAN": {"specific_resistance_fOhm_m2": 8.12, "conductance_per_fOhm_m2": 0.08807, "perfect_crystal's_ballistic_conductance_per_fOhm_m2": 0.309, "percent_of_channels_reflected": 71.5, "program's_estimate_of_the_k_sum's_error_in_the_conductance_percent": 1.6}, "PBEsol": {"specific_resistance_fOhm_m2": 6.98, "conductance_per_fOhm_m2": 0.0994, "perfect_crystal's_ballistic_conductance_per_fOhm_m2": 0.325, "percent_of_channels_reflected": 69.4, "program's_estimate_of_the_k_sum's_error_in_the_conductance_percent": 1.6}, "LAK": {"specific_resistance_fOhm_m2": 11.1, "conductance_per_fOhm_m2": 0.06822, "perfect_crystal's_ballistic_conductance_per_fOhm_m2": 0.281, "percent_of_channels_reflected": 75.7, "program's_estimate_of_the_k_sum's_error_in_the_conductance_percent": 1.6}, "PBEsol+SOC": {"specific_resistance_fOhm_m2": 9.36, "conductance_per_fOhm_m2": 0.07919, "perfect_crystal's_ballistic_conductance_per_fOhm_m2": 0.306, "percent_of_channels_reflected": 74.1, "program's_estimate_of_the_k_sum's_error_in_the_conductance_percent": 1.7}}, "its_range_across_methods_as_percent_of_their_mean": 46.3, "resistivity_that_one_such_fault_across_a_line_every_10_nm_would_add_uOhm_cm": {"r²SCAN": 81.2, "PBEsol": 69.8, "LAK": 111, "PBEsol+SOC": 93.6}, "copper_by_the_same_methods": {"of": "the mean of six asymmetric high-angle grain boundaries", "specific_resistance_fOhm_m2": {"r²SCAN": 0.185, "PBEsol": 0.184, "LAK": 0.19}, "this_one's_over_that": {"r²SCAN": 44, "PBEsol": 38, "LAK": 58}}, "the_fault": {"about": "In r²SCAN, against the perfect crystal with as many atoms. An atom is disturbed if its dozen or so nearest neighbours lie, as a root mean square, over 0.26 Å from their places on either side, where one of the wrong element counts as missing.", "repeat's_area_A2": 12.7, "excess_volume_A3_per_A2": 0.19, "disturbed_atoms_per_nm2": 31.6, "thickness_of_their_layer_A": 2.4, "change_in_pairs_within_2.79_A_per_nm2": {"Al–Al": 0.0, "Al–Ir": -15.8, "Ir–Ir": 0.0}, "shortest_distances_A": {"Al–Al": {"here": 2.82, "in_the_bulk": 2.99}, "Al–Ir": {"here": 2.53, "in_the_bulk": 2.59}, "Ir–Ir": {"here": 2.92, "in_the_bulk": 2.99}}, "roomiest_hole's_distance_to_its_atoms_A": {"here": 1.93, "in_the_bulk": 1.67}}, "structure": {"repeat_in_the_plane_A": [[2.9936, 0.0, 0.0], [0.0, 4.2336, 0.0]], "lower_crystal": {"fills_the_heights_below_A": -1.058, "vectors_A": [[-2.9936, 0.0, 0.0], [0.0, -4.2336, 0.0], [0.0, 2.1168, 2.1168]], "atoms_A": [["Ir", 2.994, 2.117, -2.117], ["Al", 1.497, 2.117, 0.0]]}, "atoms_between_A": [["Al", 1.497, 2.117, 0.0], ["Ir", 0.0, 0.0, 0.0], ["Ir", 0.0, 2.124, 2.106], ["Al", 1.496, 0.008, 2.124], ["Ir", -0.001, 0.018, 4.213], ["Al", 1.496, 2.135, 4.248], ["Ir", -0.001, 2.154, 6.311], ["Al", 1.496, 0.032, 6.386], ["Ir", -0.002, 0.148, 8.429], ["Al", 1.495, 2.226, 8.521], ["Al", -0.001, 1.277, 10.719], ["Ir", 1.495, 3.356, 10.812], ["Al", -0.002, 3.472, 12.855], ["Ir", 1.494, 1.35, 12.929], ["Al", -0.002, 1.37, 14.993], ["Ir", 1.495, 3.487, 15.028], ["Al", -0.002, 3.498, 17.117], ["Ir", 1.495, 1.382, 17.135], ["Al", -0.002, 1.39, 19.241], ["Ir", 1.494, 3.506, 19.241]], "upper_crystal": {"fills_the_heights_above_A": 20.299, "vectors_A": [[-2.9936, 0.0, 0.0], [0.0, -4.2336, 0.0], [0.0, 2.1168, 2.1168]], "atoms_A": [["Ir", 1.494, 1.39, 17.124], ["Al", -0.002, 1.39, 19.241]]}}, "notes_on_the_results": {"doubts": ["Its two sides slid by a further 0.7 Å, so its vector is now about [0.67 -0.67 0.5] in the conventional cell's three vectors, and its values aren't those of the ideal antiphase boundary."]}, "run_times": ["r²SCAN relaxation of the bulk, in our DFT code (2 atoms): 7 s on 16 vCPUs (AMD EPYC).", "r²SCAN relaxation of the faulted cell, in our DFT code (36 atoms): 14 s on one H200.", "r²SCAN single points of the grains' perfect crystals, in our DFT code (2 atoms): 7 s on one H200.", "r²SCAN single point of the bicrystal, in our DFT code (36 atoms): 30 s on one H200.", "r²SCAN single points of the grains' perfect crystals, in our DFT code (2 atoms): 24 s on one H100.", "PBEsol relaxation of the bulk, in our DFT code (2 atoms): 7 s on one H200.", "PBEsol single point of the bicrystal, in our DFT code (36 atoms): 20 s on one H200.", "PBEsol single points of the grains' perfect crystals, in our DFT code (2 atoms): 11 s on one H200.", "RPBE relaxation of the bulk, in our DFT code (2 atoms): 13 s on one H200.", "RPBE single point of the bicrystal, in our DFT code (36 atoms): 21 s on one H200.", "RPBE single points of the grains' perfect crystals, in our DFT code (2 atoms): 15 s on one H200.", "r²SCAN transmission in our DFT code (48 atoms): 68 s on one H200.", "PBEsol transmission in our DFT code (48 atoms): 40 s on one H200.", "LAK transmission in our DFT code (48 atoms): 73 s on one H200.", "PBEsol+SOC transmission in our DFT code (48 atoms): 146 s on one H200."]}